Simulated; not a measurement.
{"formula": "ErBi", "space_group": "Fm-3m", "property": "Seebeck coefficient against doping and temperature", "of": {"carriers": "electrons"}, "method": {"name": "Boltzmann equation at a constant relaxation time, on HSE06's bands without spin–orbit coupling, as our own script fitted them to its levels and r²SCAN's", "program": "Our DFT code and BoltzTraP2 26.3.1", "known_error": "In our tests on five undoped semimetals at 300 K, it had the wrong sign in two, and missed the measured coefficients by 8 to 79 μV/K, while it gave another, Fe₂VAl, a false gap of about 1 eV. In later tests with our DFT code on ScAs and WSi₂, whose bands overlap by over 1 eV, it had the right signs, and missed their small coefficients by up to 7 μV/K. Our only test on a doped crystal whose bands overlap by over 0.1 eV in r²SCAN was Cu₃SbSe₄, which is really a semiconductor, and there it missed measured coefficients by up to 370 μV/K. Those tests were with spin–orbit coupling."}, "notes": ["Each mass is that of one parabolic band with as many electrons and the same conductivity or Seebeck coefficient. Those are of the electrons alone, and count the undoped crystal's own among them.", "While one sign of carrier conducts, the coefficient depends on how the relaxation time changes with energy, and not on its length. The second set of values has scattering in proportion to the density of states, which in doped crystals missed measurements by more, nearly always falling short, and sometimes had the wrong sign. Among undoped semimetals it had the measured sign in CoSi, NbP, NbAs, TaAs and ScAs, but on r²SCAN's bands not in Fe₂VAl.", "Doping only moves the Fermi level in the static crystal's bands, which is crude at 10²¹ per cm³. Phonon drag and polarons are left out, and whether the crystal can be so doped or so heated isn't calculated.", "The remaining notes are on the crystal's structure and ground state.", "Er is calculated as trivalent, with its 4f electrons held in the core, so their moment and levels are left out. Its PAW file is pslibrary's, regenerated with an added f projector that was set by agreement with VASP.", "The ground state's values with spin–orbit coupling are our DFT code's without it, plus the changes that VASP finds in r²SCAN, since our DFT code can't add it with our PAW files that hold 4f electrons in the core."], "caution": "Some of these results are doubtful; see the notes after them.", "values": {"net_doping_per_cm3": [1e+18, 1e+19, 1e+20, 1e+21], "seebeck_coefficient_microvolt_per_K": {"300 K": [-5, -5, -6, -8], "600 K": [-10, -10, -11, -17], "900 K": [-14, -14, -16, -25]}, "seebeck_coefficient_with_scattering_by_density_of_states_microvolt_per_K": {"300 K": [-1, -1, -1, -1], "600 K": [-1, -1, -1, -2], "900 K": [0, 0, -1, -3]}, "conductivity_over_relaxation_time_1e18_per_ohm_m_s": {"300 K": [110, 110, 120, 150], "600 K": [110, 110, 120, 150], "900 K": [120, 120, 120, 150]}, "undoped_seebeck_coefficient_microvolt_per_K": {"300 K": -5, "600 K": -10, "900 K": -14}, "undoped_seebeck_coefficient_with_scattering_by_density_of_states_microvolt_per_K": {"300 K": -1, "600 K": -1, "900 K": 0}, "undoped_conductivity_over_relaxation_time_1e18_per_ohm_m_s": {"300 K": 110, "600 K": 110, "900 K": 120}, "undoped_carriers_of_each_sign_per_cm3": {"300 K": 4.1e+20, "600 K": 4.3e+20, "900 K": 4.5e+20}, "fermi_level_above_the_conduction_band_bottom_eV": {"300 K": [0.38, 0.38, 0.41, 0.64], "600 K": [0.37, 0.38, 0.4, 0.64], "900 K": [0.37, 0.37, 0.4, 0.63]}, "conductivity_mass_in_electron_masses": {"300 K": [0.21, 0.21, 0.21, 0.27], "600 K": [0.21, 0.21, 0.22, 0.27], "900 K": [0.22, 0.22, 0.23, 0.28]}, "seebeck_mass_in_electron_masses": {"300 K": [0.5, 0.5, 0.51, 0.59], "600 K": [0.51, 0.51, 0.52, 0.6], "900 K": [0.52, 0.53, 0.53, 0.6]}, "highest_power_factor_over_relaxation_time_1e10_W_per_m_K2_s": {"300 K": 1.1, "600 K": 4.2, "900 K": 9.3}, "doping_at_that_power_factor_per_cm3": {"300 K": 1e+21, "600 K": 1e+21, "900 K": 1e+21}, "seebeck_coefficient_at_that_power_factor_microvolt_per_K": {"300 K": -8, "600 K": -17, "900 K": -25}, "overlap_of_these_bands_eV": 1.07}, "structure": {"cell": {"a": 6.218}, "sites": [["Er", "4a", 0, 0, 0], ["Bi", "4b", 0.5, 0.5, 0.5]], "relaxed_in": "r²SCAN+rVV10", "starting_structure": "a measured one from the Crystallography Open Database"}, "ground_state": {"method": "r²SCAN+rVV10", "program": "our DFT code", "energy_above_hull_meV_per_atom": 0, "magnetic_order_without_4f_moments": "none"}, "notes_on_the_results": {"notes": ["The bands are r²SCAN's, corrected by a fit to HSE06's own levels at 58 k-points. Near the edges the fit misses a point that is left out of it by about 1 meV, on average.", "The bands have an overlap of 1.07 eV, against an overlap of 1.05 eV in r²SCAN. A narrow gap or an overlap can change much with the method, and these results with it. The 4f electrons of Er are held in the core. That leaves out their moments, which would scatter the carriers, and their levels, which may lie in the gap and trap them.", "Within 0.3 eV of their bottom, the conduction bands have minima at X (3 valleys). Valleys with a barrier of under 15 meV between them count as one.", "These bands leave out spin–orbit coupling, which our DFT code can't give with the PAW files that we made to hold 4f in the core. It would change the coefficient wherever it splits or moves a band's edge. In VASP's r²SCAN, the bands have an overlap of 1.49 eV with it, and an overlap of 1.03 eV without.", "BoltzTraP2 interpolated the bands from 599 k-points that symmetry leaves distinct, and misses further points in and around the overlap by about 2 meV.", "If the real crystal has a gap, even HSE06 may leave it too narrow or closed, since the structure was relaxed without one, which can move the bonds that set it.", "The undoped crystal's own electrons and holes change the coefficient by 10 μV/K or more up to 10²⁰ per cm³ at 300 K, up to 10²¹ at 600 K and up to 10²¹ at 900 K, and the second set's often at heavier doping and lower temperature too. Those values hang on the overlap, and on giving electrons and holes the same relaxation time.", "The undoped values hang on the overlap, and the coefficient above all on the assumption that electrons and holes have the same relaxation time.", "The highest power factor is sought among the dopings of 10¹⁷ to 10²¹ per cm³ that give the coefficient the carriers' own sign, and leave the Fermi level within 0.5 eV of the overlap. At 300, 600 and 900 K it is still rising at one of those limits. At 300, 600 and 900 K its coefficient is under 100 μV/K in size, so the carriers' own conduction of heat would leave a poor thermoelectric."]}, "run_times": {"this_property": ["Our DFT code, r²SCAN single point, 2 runs (2 atoms): 5 s (6×6×6 k-mesh) and 7 s (15×15×15 k-mesh) on 4 vCPUs (Intel Xeon).", "Our DFT code, r²SCAN single point with band energies, 8 runs (2 atoms): from 4 s (1,024 k-points, bands at 35 k-points) to 11 s (1,024 k-points, bands at 248 k-points) on 4 vCPUs (Intel Xeon), summing to 50 s.", "Gaussian-process model of a hybrid's correction to the bands, 3 runs: 1 to 2 s each on 4 vCPUs (AMD EPYC), summing to 4 s.", "Our DFT code, HSE06 single point with band energies, 2 runs (2 atoms, 5×5×5 k-mesh, light settings): 44 s (bands at 20 k-points) and 65 s (bands at 28 k-points) on 16 vCPUs (AMD EPYC).", "BoltzTraP2, band interpolation and Boltzmann transport (2 atoms, 6 bands, 599 irreducible k-points): 32 s on 4 vCPUs (AMD EPYC).", "BoltzTraP2, band interpolation and search for valleys (2 atoms, 6 bands, 599 irreducible k-points): 32 s on 4 vCPUs (AMD EPYC).", "Together these used 38 vCPU-minutes."]}}